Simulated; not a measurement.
{"formula": "Ca6PtSb2", "space_group": "P-62m", "property": "orbital make-up of the electronic states", "method": {"name": "r²SCAN+rVV10, with Löwdin's projections of the states", "program": "our DFT code", "known_error": "In our tests on 61 crystals, our DFT code and VASP agreed within 0.05 eV on a centre and 1 point on a share nine times in ten, but another choice of orbitals often changes a share by 10 to 60% of itself, and typically moves a centre by 0.1 eV, or by 0.3 for an early metal's d and 0.7 for a metal's p."}, "notes": ["Our DFT code projects the states on free atoms' orbitals, made orthogonal by Löwdin's method, and our own script averages over energy, so counts and shares are approximate.", "A shell's centre is the mean energy of the middle 80% of its filled states, over all its element's atoms, and its marks are the means around their 10% and 90% points. Its count includes its share of the bonds, so a formally empty shell has one too.", "Energies are from the Fermi level, and states are counted down to −12 eV, or −17 for Sb 5s and Sb 5p. A shell may have gaps between its marks, so its centre is a mean and needn't be a level. Weight in a distant band can pull a mark far out, and the centre too.", "Densities of states are of both spins, and are converged to about 5%, except beside narrow peaks and in dips. Those at the Fermi level are averaged over about 0.1 eV, so beside a steep edge they take in its tail.", "The empty d shell of Ca is projected on for the shares, and not for the counts.", "The d shell of Ca is wide enough to take in part of the neighbours' states, so its weight at the Fermi level can be too high.", "These states are calculated without spin–orbit coupling, which would split Pt 5d and Sb 5p."], "caution": "Some of these results are doubtful; see the notes after them.", "values": {"filled_shells": {"Pt 5d": {"electrons_per_atom": 9.5, "centre_eV": -2.84, "lower_mark_eV": -3.2, "upper_mark_eV": -2.6}, "Sb 5s": {"electrons_per_atom": 1.8, "centre_eV": -9.35, "lower_mark_eV": -9.6, "upper_mark_eV": -7.4}, "Sb 5p": {"electrons_per_atom": 5.0, "centre_eV": -2.51, "lower_mark_eV": -3.5, "upper_mark_eV": -1.2}}, "states_at_the_fermi_level_per_eV_per_atom": 0.46, "mean_states_per_eV_per_atom_in_ranges_from_the_fermi_level": {"−1.5 to 0 eV": 0.35, "−0.3 to 0 eV": 0.6, "0 to 0.3 eV": 0.37, "0 to 1.5 eV": 0.71}, "shares_at_the_fermi_level_percent": {"Ca 3d": 49, "Sb 5p": 8, "Pt 5d": 1, "the rest": 42}, "states_at_the_fermi_level_per_eV_per_atom_of_its_element": {"Ca 3d": 0.34, "Pt 5d": 0.05, "Sb 5s": 0.008, "Sb 5p": 0.16}}, "structure": {"cell": {"a": 8.226, "c": 4.483}, "sites": [["Ca", "3f", 0.4041, 0, 0], ["Ca", "3g", 0.7567, 0, 0.5], ["Pt", "1a", 0, 0, 0], ["Sb", "2d", "1/3", "2/3", 0.5]], "relaxed_in": "r²SCAN+rVV10", "starting_structure": "a calculated one from the Alexandria database"}, "ground_state": {"method": "r²SCAN+rVV10", "program": "our DFT code", "energy_above_hull_meV_per_atom": 47, "magnetic_order": "ferromagnetic", "kind_of_order_is_decided_in_this_method": false}, "notes_on_the_results": {"notes": ["Within 1.5 eV of the Fermi level the density of states, per eV and atom and averaged over about 0.1 eV, is highest (1.41) at +1.30 eV. Within 1.5 eV of the Fermi level it is lowest (0.035) at −1.00 eV.", "The rest of the states lies in shells that aren't named, such as most elements' outer s, or in no orbital, as between the atoms. At the Fermi level it is so large that the named shells are a poor description. Most metals' empty p shells aren't projected on, so their neighbours' counts and shares take in part of that weight.", "The remaining notes are on the crystal's structure and ground state.", "The magnetic order is undecided, since a rougher run with opposed spins, which are slight within the atomic spheres, ended near or below parallel spins and wasn't followed up. DFT often gives a metal weak moments that the real one lacks, so this one's may not be real."]}, "run_times": {"this_property": ["Our DFT code, r²SCAN+rVV10 single point with density of states, 2 runs (9 atoms, 200 k-points, 1,215-point k-mesh for the density of states, spin-polarised): 60 to 91 s each on 16 vCPUs (AMD EPYC).", "Of these, the runs added for the analysis of the shells (methods run: r²SCAN+rVV10) used 16 vCPU-minutes.", "Of these, the runs added for the analysis of the Fermi level (methods run: r²SCAN+rVV10) used 24 vCPU-minutes.", "A calculation may also rest on runs that weren't added for it."]}}